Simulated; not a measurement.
{"formula": "La3SnO", "space_group": "Cmmm", "property": "Bader charges", "method": {"name": "r²SCAN+rVV10, with Bader's analysis of the density", "program": "our DFT code", "known_error": "In our tests on over 100 crystals, our DFT code's and VASP's mean charges of an element differed by 0.01 e in the median, and by about 0.3 e at most, in perchlorates, where our DFT code's match a calculation with all the electrons."}, "notes": ["Sites are numbered by element in the order of the structure's list, and are given only where an element's atoms differ by 0.05 e or more.", "A Bader charge is not an oxidation state: in a salt it's usually smaller, and in an alloy it also counts how the atoms share the space.", "Our own script averages the atoms' charges, and gives any maximum of the density on a bond between two like atoms of a non-metal or metalloid to those atoms.", "Electrons between the atoms, as in an electride, count as an atom's unless the density has a maximum there.", "The values leave out spin–orbit coupling."], "values": {"mean_charges_e": {"La": 1.07, "Sn": -1.77, "O": -1.45}, "charges_of_unlike_sites_e": {"La1": 1.06, "La2": 1.18, "La3": 0.99}, "mean_basin_volumes_Å3": {"La": 25.5, "Sn": 41.1, "O": 12.4}}, "structure": {"cell": {"a": 6.972, "b": 15.233, "c": 4.901}, "sites": [["La", "4e", 0.25, 0.25, 0], ["La", "4g", 0.2475, 0, 0], ["La", "4j", 0, 0.363, 0.5], ["Sn", "4j", 0, 0.1324, 0.5], ["O", "4i", 0, 0.3771, 0]], "relaxed_in": "r²SCAN+rVV10", "starting_structure": "a calculated one from the Alexandria database"}, "ground_state": {"method": "r²SCAN+rVV10", "program": "our DFT code", "energy_above_hull_meV_per_atom": 58, "magnetic_order": "none"}, "notes_on_the_results": {"notes": ["The remaining notes are on the crystal's structure and ground state.", "The crystal lies 58 meV per atom above another structure of this formula, one from Alexandria in space group Pm-3m."]}, "run_times": {"this_property": ["Our DFT code, r²SCAN+rVV10 single point with Bader charges (10 atoms, 320 k-points): 15 s on 16 vCPUs (AMD EPYC)."]}}